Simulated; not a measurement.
{"formula": "Rb2AgAcBr6", "space_group": "P2_1/c", "property": "electric field gradients and quadrupole couplings", "method": {"name": "r²SCAN+rVV10", "program": "dft", "known_error": "In our tests on 74 crystals, 83 quadrupole couplings of various elements lay typically 10% from the measured ones, and within 25% four times in five, though small ones can be far off."}, "notes": ["The gradients are for atoms at rest. Vzz is the tensor's principal value of largest size. A coupling is the size of eQVzz/h, for the isotope's tabulated quadrupole moment Q (Stone, IAEA, INDC(NDS)-0833, 2021). A site's number counts its element's sites in the structure's order.", "We haven't compared a gradient at Ac with measurement, so the known error doesn't cover it.", "The values leave out spin–orbit coupling.", "The remaining notes are on the crystal's structure and ground state.", "r²SCAN+rVV10 puts Cu's and Ag's filled d levels too high, so such a compound's gap is typically 1 to 2 eV too narrow, and can close."], "caution": "Some of these results are doubtful; see the notes after them.", "values": {"sites": {"Rb": {"Vzz_1e21_V_per_m2": -1.49, "asymmetry": 0.07, "isotope": "87Rb", "quadrupole_coupling_size_MHz": 4.81, "highest_NQR_line_MHz": 2.41}, "Ag": {"Vzz_1e21_V_per_m2": 1.53, "asymmetry": 0.94}, "Ac": {"Vzz_1e21_V_per_m2": 3.42, "asymmetry": 0.14}, "Br1": {"Vzz_1e21_V_per_m2": 8.59, "asymmetry": 0.19, "Vzz_axis": "towards a neighbouring Ag", "isotope": "79Br", "quadrupole_coupling_size_MHz": 64.1, "highest_NQR_line_MHz": 32.3}, "Br2": {"Vzz_1e21_V_per_m2": 9.31, "asymmetry": 0.15, "Vzz_axis": "at 18° to its shortest bond (to Ag)", "isotope": "79Br", "quadrupole_coupling_size_MHz": 69.5, "highest_NQR_line_MHz": 34.9}, "Br3": {"Vzz_1e21_V_per_m2": 10.1, "asymmetry": 0.35, "Vzz_axis": "towards a neighbouring Ag", "isotope": "79Br", "quadrupole_coupling_size_MHz": 75.2, "highest_NQR_line_MHz": 38.3}}}, "structure": {"cell": {"a": 7.672, "b": 8.284, "c": 13.408, "beta": 123.27}, "sites": [["Rb", "4e", 0.2145, 0.0844, 0.7474], ["Ag", "2a", 0, 0, 0], ["Ac", "2d", 0.5, 0, 0.5], ["Br", "4e", 0.1277, 0.1971, 0.4491], ["Br", "4e", 0.2602, 0.6889, 0.4516], ["Br", "4e", 0.3424, 0.022, 0.2393]], "relaxed_in": "r²SCAN+rVV10", "starting_structure": "a calculated one from the Alexandria database"}, "ground_state": {"method": "r²SCAN+rVV10", "program": "dft", "energy_above_hull_meV_per_atom": 67, "magnetic_order": "none"}, "notes_on_the_results": {"notes": ["By Löwdin's projections, Br1's p orbital along the axis of Vzz holds 1.78 electrons, and the two across it 1.87 each on average; Br2's p orbital along the axis of Vzz holds 1.78 electrons, and the two across it 1.87 each on average; Br3's p orbital along the axis of Vzz holds 1.77 electrons, and the two across it 1.87 each on average. These counts move charge from anions to cations, so they compare only between sites with like neighbours, and to about 0.03 electron. In our tests an imbalance of under 0.2 electron followed the gradient poorly.", "Where the asymmetry is near 1, Vzz's sign and axis say little."]}, "run_times": {"this_property": ["r²SCAN+rVV10 single point with electric field gradients (20 atoms, 60 k-points): 42 s on 16 vCPUs (Intel Xeon).", "r²SCAN+rVV10 single point (20 atoms, 60 k-points): 38 s on 16 vCPUs (AMD EPYC).", "Together these used 21 vCPU-minutes."]}}